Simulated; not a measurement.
{"formula": "InGeO3", "space_group": "P-31m", "property": "relaxed structure and formation energy", "method": {"name": "r²SCAN", "program": "dft", "known_error": "On oxides and halides in our tests, it missed measured formation enthalpies by 0.07 eV per atom and volumes by 1% on average. Its competing phases and elements may have used any of our builds. Put on one zero, their energies agreed within 0.13 meV per atom in nine of ten, but about one magnetic run in fifty ended in another state."}, "notes": ["A learned potential took the relaxation's first steps, and DFT finished it. No distortion of lower symmetry was looked for, except any that an order of spins or orbitals brings, so the crystal may be unstable against one.", "The hull is built from a list of measured and predicted phases of these elements, in the same method. Most of those were relaxed by a learned potential and then loosely by DFT, which in a few left the potential's cell as it was.", "The formation energy is relative to tetragonal In, diamond Ge and O₂ molecules.", "Our list of phases has no other structure of this formula, so none was compared.", "The gap of an oxide of Zn, Cd, In or tetravalent Sn in r²SCAN is often half the real one."], "structure": {"cell": {"a": 5.316, "c": 5.959}, "sites": [["In", "2c", "1/3", "2/3", 0], ["Ge", "2e", 0, 0, 0.2967], ["O", "6k", 0.317, 0, 0.1973]], "relaxed_in": "r²SCAN", "before_relaxation": {"source": "a calculated one from the Alexandria database", "space_group": "P-31m", "cell": {"a": 5.392, "c": 6.014}, "sites": [["In", "2c", "1/3", "2/3", 0], ["Ge", "2e", 0, 0, 0.2952], ["O", "6k", 0.3179, 0, 0.1988]]}}, "values": {"formation_energy_eV_per_atom": -1.669, "energy_above_hull_meV_per_atom": 82, "cohesive_energy_eV_per_atom": 4.63, "band_gap_eV": 1.92, "gap_is_direct": false, "least_direct_gap_eV": 2.22, "density_g_per_cm3": 5.36, "volume_Å3_per_atom": 14.59, "magnetic_order": "none", "dimensions_of_bonding": 3, "is_polar": false, "nearest_neighbours_Å": {"Ge–O": 1.79, "In–O": 2.16}, "neighbours": {"In": "6 O at 2.16 Å [InO₆ octahedron, angles 84 to 93°]", "Ge": "3 O at 1.79 Å and 1 Ge at 2.42 Å [GeO₃, with angles of 110°]", "O": "1 Ge at 1.79 Å and 2 In at 2.16 Å"}, "shortest_distances_of_other_pairs_Å": {"In–In": 3.07, "In–Ge": 3.54}, "lowest_mixture_of_other_formulas": [{"formula": "In2Ge2O7", "space_group": "Fd-3m", "share_of_atoms": 0.825, "formation_energy_eV_per_atom": -1.841, "structure_is_from": "the Materials Project"}, {"formula": "In2O3", "space_group": "Ia-3", "share_of_atoms": 0.125, "formation_energy_eV_per_atom": -1.851, "structure_is_from": "the Materials Project"}, {"formula": "Ge", "share_of_atoms": 0.05}], "energy_above_that_mixture_meV_per_atom": 82}, "notes_on_the_results": {"notes": ["Through its 6 O, In shares edges with 3 In, and corners with 6 Ge. Through its 3 O, Ge shares corners with 6 In.", "The In₂Ge₂O₇ in the mixture lies 4 meV per atom below a measured form, which is in space group C2/m (COD 8100988).", "No moments survive from a start with parallel spins.", "The band gap is indirect, from a point near k = (0.65, −0.31, 0.31) to A. The least direct gap lies at A. Here k is in the reciprocal axes of the conventional cell."]}, "run_times": {"relaxation_and_ground_state": ["The learned potential PET-MAD, first guess at the structure, which DFT may not use (10 atoms): 9 s on 4 vCPUs (Intel Xeon).", "r²SCAN single point, 2 runs (10 atoms): 6 s (7×7×7 k-mesh) and 9 s (81 k-points, spin-polarised) on 4 vCPUs.", "r²SCAN relaxation (10 atoms, 81 k-points, 6 steps): 5 s on 16 vCPUs (AMD EPYC).", "r²SCAN single point with band energies, 3 runs (10 atoms, 81 k-points): from 5 s (bands at 22 k-points) to 12 s (bands at 68 k-points) on 4 vCPUs, summing to 23 s.", "Together these used 4.5 vCPU-minutes."]}}